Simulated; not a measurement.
{"formula": "Ag2Cr2TiSe6", "space_group": "P-31m", "property": "pair of antisites", "of": {"defect": "Cr and Ti on each other's sites", "charge": 0}, "method": {"name": "r²SCAN supercell, relaxed in a fixed cell", "program": "dft", "known_error": "It wasn't checked against measurement; in our tests larger cells changed it by up to 0.52 eV, and may change it by more where the two atoms aren't neighbours or leave their sites."}, "notes": ["Two nearby atoms of unlike elements, from among Ag, Cr and Ti, were exchanged in an antiferromagnetic supercell of 66 atoms that repeats every 11.0 Å, and all atoms were relaxed in the fixed cell.", "Only the neutral defect was calculated, though in a crystal with a gap a charged one may cost less.", "The remaining notes are on the crystal's structure and ground state.", "r²SCAN can choose the wrong magnetic order, or give one to a crystal that really has none."], "caution": "The crystal's structure or ground state is in some doubt; see the notes after the results.", "structure": {"cell": {"a": 6.365, "c": 6.62}, "sites": [["Ag", "2c", "1/3", "2/3", 0], ["Cr", "2d", "1/3", "2/3", 0.5], ["Ti", "1b", 0, 0, 0.5], ["Se", "6k", 0.3323, 0, 0.2826]], "relaxed_in": "r²SCAN", "starting_structure": "a calculated one from the Alexandria database"}, "values": {"energy_to_exchange_two_nearby_atoms_eV": 0.0}, "ground_state": {"method": "r²SCAN", "program": "dft", "energy_above_hull_meV_per_atom": 15, "magnetic_order": "antiferromagnetic"}, "notes_on_the_results": {"notes": ["The cheapest pair is Cr–Ti (3.67 Å), whose exchange takes 0.00 eV.", "The mean distance to the atoms that were nearest to each site goes from 2.57 to 2.60 Å with Ti on Cr's site (6 Se, which end at 2.51 to 2.70 Å) and from 2.56 to 2.53 Å with Cr on Ti's site (6 Se).", "The exchanged atoms' moments: Cr +2.9 μB, against +2.9 on its own site. Each is counted in a sphere whose size follows the atom's shortest bond, so part of a change can come from that. The crystal's gap in r²SCAN is 0.50 eV, and the swap leaves no level deep in it, and no free electrons or holes.", "A learned potential (PET-OMat) gave DFT its first guess. It finds the crystal itself ready to distort, which may be its own error, so it didn't look for other minima, and one may be lower. Further pairs were relaxed only with that potential, which puts Ag–Cr (3.31 Å) and Ag–Ti (4.95 Å) higher, though it can misrank them.", "The remaining notes are on the crystal's structure and ground state.", "The crystal's relaxation moved far from the starting structure.", "The crystal's relaxation began in space group C2/m with 11 atoms in the primitive cell, and ended within 0.03 Å of the higher symmetry of space group P-31m.", "Without a U, the gap in r²SCAN of a compound with moments on an open d shell can be several times too narrow."]}, "run_times": {"this_property": ["The learned potential PET-OMat, relaxations of a supercell with an antisite pair (66 atoms, 3 defect positions): 52 s on 16 vCPUs (AMD EPYC).", "r²SCAN relaxation in a fixed cell, 2 runs (66 atoms, 9 k-points, spin-polarised): 61 s (5 steps) and 3.2 min (9 steps) on 16 vCPUs (AMD EPYC).", "r²SCAN single point, 7 runs (spin-polarised): from 29 s (22 atoms, 27 k-points) to 2.7 min (66 atoms, 36 k-points) on 16 vCPUs, summing to 10 min.", "Together these used 4.1 vCPU-hours.", "Its runs, timed or not, include those on the perfect crystal."]}}